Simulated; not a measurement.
{"formula": "YAl2", "space_group": "Fd-3m", "property": "a structure, formation energy and energy above competing phases from up to four learned potentials", "method": {"name": "a look by learned potentials, starting from the crystal as relaxed in r²SCAN", "program": "UPET 0.3.1; MACE 0.3.16; ASE 3.30", "run_in": "the learned potential PET-MAD", "as_run": ["Learned potentials relaxed the crystal again, with its symmetry kept, so the structure and all values here come from their relaxations and not from DFT's. They give no moments and no gap. This is PET-MAD's structure."], "in_general": "Up to four learned potentials, and not DFT, relax the crystal, its elements and its likeliest competing phases: PET-MAD 1.6 and PET-OMATPES, which learned r²SCAN, and PET-OMat and MACE-MPA-0, which learned PBE. The first that suits it gives the values. None has dispersion or tells magnetic orders apart. For nine in ten dense, nonmagnetic crystals, volume was within 1% of r²SCAN's, and energy above competing phases within 25 meV per atom. ASE relaxes each structure, and our own scripts compare their energies. A gas is taken as a solid, with a fixed correction to r²SCAN's gas in the potentials that learned that functional."}, "notes": ["potential | learned from | space group | volume (Å³ per atom) | formation energy (eV per atom) | height above the lowest mixture (meV per atom) | height above the formula's lowest other listed structure (meV per atom)", "Fixed settings of the potentials' relaxations of a crystal and its competing phases, unless a run says otherwise: BFGS moves the atoms and the cell together, in steps of up to 0.15 Å, until the forces are under 0.003 eV/Å or ten energies in a row lie within 0.04 meV per atom. It stops after 300 steps, or fewer in a cell of over 20 atoms, and has then settled only if its energy moved by under 2 meV per atom in the last fifth of those steps."], "values": {"volume_in_a_learned_potential_at_its_own_relaxed_structure_in_Å³_per_atom": 20.28, "formation_energy_in_a_learned_potential_at_its_own_relaxed_structures_in_eV_per_atom": -0.585, "energy_above_competing_phases_in_a_learned_potential_at_its_own_relaxed_structures_in_meV_per_atom": -78}, "structure": {"origin_choice": 2, "cell": {"a": 7.855}, "sites": [["Y", "8a", 0.125, 0.125, 0.125], ["Al", "16d", 0.5, 0.5, 0.5]], "relaxed_in": "r²SCAN", "starting_structure": "a calculated one from the Materials Project"}, "notes_on_the_results": {"notes": ["Learned potentials relaxed the crystal again, with its symmetry kept, so the structure and all values here come from their relaxations and not from DFT's. They give no moments and no gap. This is PET-MAD's structure.", "Relaxed YAl₂: space group Fd-3m, 6 atoms in the primitive cell, 20.28 Å³ per atom, 3.90 g/cm³", "{\"group\": \"Fd-3m\", \"origin\": 2, \"cell\": {\"a\": 7.866}, \"sites\": [[\"Y\", \"8a\", 0.125, 0.125, 0.125], [\"Al\", \"16d\", 0.5, 0.5, 0.5]]}", "Neighbours: Y has 12 Al at 3.26 Å and 4 Y at 3.41 Å. Al has 6 Al at 2.78 Å and 6 Y at 3.26 Å [icosahedron].", "PET-MAD | r²SCAN | Fd-3m | 20.28 | −0.585 | −78 | −57", "PET-OMATPES | r²SCAN | Fd-3m | 20.16 | −0.580 | −81 | −29", "PET-OMat | PBE | Fd-3m | 20.36 | −0.549 | −85 | −48", "MACE-MPA-0 | PBE | Fd-3m | 20.37 | −0.532 | −63 | −25", "Each potential's energies are on its own scale. It relaxed the elements too, and the listed phases that were likeliest to compete: 6 compounds of other formulas and one other structure of this formula. In PET-MAD the energy above these competing phases is −78 meV per atom, which is the height above the mixture.", "In PET-MAD and PET-OMat, the lowest mixture is 67% Y₃Al₅ (structure by analogy, space group Cmcm) and 33% YAl₃ (from the Materials Project, space group P6_3/mmc), by atoms. In PET-OMATPES, it is 56% Y₂Al₃ (from Alexandria, space group Fdd2) and 44% YAl₃ (from the Materials Project, space group P6_3/mmc), by atoms. In MACE-MPA-0, it is 56% Y₂Al₃ (from Alexandria, space group Fdd2) and 44% YAl₃ (from the Materials Project, space group R-3m), by atoms. In each potential, the formula's lowest other listed structure is YAl₂ (structure by analogy, space group P6/mmm).", "Relaxing the crystal took 2 steps in PET-MAD, 2 steps in PET-OMATPES (from PET-MAD's result), 2 steps in PET-OMat and 2 steps in MACE-MPA-0."]}, "run_times": {"this_calculation": ["The learned potentials MACE-MPA-0, PET-MAD, PET-OMat and PET-OMATPES, relaxation in each, 12 runs: from 16 s (1 atom) to 45 s (16 atoms) on 4 vCPUs, summing to 6.6 min."]}}